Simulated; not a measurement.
{"formula": "Cs2InI5", "space_group": "I4mm", "property": "refractive index and optical absorption", "method": {"name": "r²SCAN+rVV10 by independent particles, moved to HSE06's gap, without excitons, local fields, phonons or spin–orbit coupling", "program": "dft", "known_error": "In our tests on 54 crystals with direct gaps over 1.2 eV, it missed the refractive index measured below the gap by 3% on average, while Abbe numbers were about a quarter too high, and absorption near the edge was often only half the measured."}, "notes": ["If p, d or f levels of I form a band edge, spin–orbit coupling mixes them, which can shrink the spread between polarisations.", "The onsets share the error of HSE06's gap. In our tests on 31 oxides and halides of Zn, Cd, Ga, In, Ge, Sn or Sb, HSE06's gap was nearly always narrower than the measured one, by 0.55 eV on average.", "The remaining notes are on the crystal's structure and ground state.", "The gap of a halide in r²SCAN+rVV10 is typically 25 to 35% too narrow, by our tests.", "With spin–orbit coupling a gap in r²SCAN+rVV10 is usually too narrow, so it needn't be nearer the real one than the gap without."], "caution": "Some of these results are doubtful; see the notes after them.", "structure": {"cell": {"a": 8.573, "c": 10.824}, "sites": [["Cs", "4b", 0, 0.5, 0], ["In", "2a", 0, 0, 0.203], ["I", "2a", 0, 0, 0.95], ["I", "8c", 0.2328, 0.2328, 0.2542]], "relaxed_in": "r²SCAN+rVV10", "starting_structure": "a guess, made by putting other elements into a known structure and scaling its cell"}, "values": {"refractive_index_at_long_wavelengths": 1.93, "electronic_permittivity": 3.72, "refractive_index_at_589_nm": 2.04, "refractive_index_at_589_nm_by_polarisation": {"across c": 2.09, "along c": 1.95}, "birefringence_at_long_wavelengths": 0.089, "birefringence_at_589_nm": 0.133, "abbe_number": null, "onset_of_direct_absorption_at_1_per_μm_eV": 2.53, "onset_above_band_gap_eV": 0.18, "onset_of_direct_absorption_at_10_per_μm_eV": 3.18, "direct_absorption_at_589_nm_per_μm": 0, "efficiency_of_an_ideal_solar_cell_0.5_μm_thick_by_direct_absorption_percent": 10.9}, "ground_state": {"method": "r²SCAN+rVV10", "program": "dft", "energy_above_hull_meV_per_atom": 33, "magnetic_order": "none"}, "notes_on_the_results": {"notes": ["Every transition is moved up by 0.56 eV, which makes the least direct gap 2.49 eV, as in HSE06. The band gap in HSE06 is 2.35 eV, and without phonons nothing is absorbed between the two.", "The transition across r²SCAN+rVV10's least direct gap, at Γ, is allowed: its Kane energy 2|p|²/m is 2.02 eV, as a mean over polarisations (3.0 across c and 0.00 along c). That is summed over the 3 transitions within about 0.03 eV of the lowest.", "Some polarisation reaches 1 per μm at 2.51 eV, and at 2.82 eV all of them do, a spread of 0.31 eV. By axis, it is first reached at 2.51 eV across c and 2.82 eV along c.", "Up to 9 eV, the mean ε₂, smoothed by 0.1 eV, has peaks of 1.9 at 3.4 eV and 5.9 at 6.9 eV.", "The mean index rises by 0.1813 from 656 to 486 nm, for an Abbe number of 5.8, which doesn't count, since the crystal absorbs at or near those wavelengths.", "Sunlight (AM1.5G) offers 8.2 mA/cm² above the band gap of 2.35 eV, of which a film 500 nm thick on a mirror, with no reflection at its front, absorbs 5.8 by direct transitions. With only the radiative loss of a perfect absorber with that gap, a film's efficiency would be 10.9%.", "Spin–orbit coupling, which is left out, narrows the least direct gap by 0.31 eV, and may move the onsets by as much. A solar cell's efficiency could be far from this one."]}, "run_times": {"this_property": ["HSE06 single point with band energies (8 atoms, 3×3×3 k-mesh, bands at 5 k-points): 14 s on 16 vCPUs (AMD EPYC).", "r²SCAN+rVV10 single point with independent-particle optics (8 atoms, 75 k-points, 123 bands, k·p interpolation between the k-points): 1.8 min on 4 vCPUs (Intel Xeon).", "r²SCAN+rVV10 single point with independent-particle optics (8 atoms, 75 k-points, 1 k-point for the optics, 20 empty bands): 85 s on 4 vCPUs (Intel Xeon).", "Together these used 17 vCPU-minutes."]}}